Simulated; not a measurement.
{"formula": "Li3Cd2PtO6", "space_group": "C2/m", "property": "relaxed structure and formation energy", "method": {"name": "r²SCAN", "program": "our DFT code", "known_error": "On oxides and halides in our tests, it missed measured formation enthalpies by 0.07 eV per atom and volumes by 1% on average. Its competing phases and elements may have used any of our builds. Put on one zero, their energies agreed within 0.13 meV per atom in nine of ten, but about one magnetic run in fifty ended in another state."}, "notes": ["A learned potential took the relaxation's first steps, and DFT finished it. No distortion of lower symmetry was looked for, except any that an order of spins or orbitals brings, so the crystal may be unstable against one.", "The values with spin–orbit coupling rest on a further run, with no atom moved and the spins started along c. All the others leave it out. In our tests on six compounds, our DFT code and VASP differed by 0.01 eV per atom on average in the coupling's effect on the formation energy.", "The hull is built from a list of measured and predicted phases of these elements, in the same method. Most of those were relaxed by a learned potential and then loosely by DFT, which in a few left the potential's cell as it was.", "In our tests the cohesive energies of 22 transition metals missed by 0.4 eV per atom on average, and a compound carries its elements' errors in proportion.", "The states at the Fermi level are averaged over about 0.1 eV.", "A label such as Li1 counts that element's sites, in the structure's order.", "The formation energy is relative to bcc Li, hcp Cd, fcc Pt and O₂ molecules.", "Our list of phases has no other structure of this formula, so none was compared.", "Without a U, r²SCAN can turn an insulating oxide or halide with moments into a metal.", "The magnetic orders were compared without spin–orbit coupling, which is strong on Pt, and can change which is lowest.", "r²SCAN can give a metal moments that are too large, or that the real one lacks, and can choose the wrong order."], "caution": "Some of these results are doubtful; see the notes after them.", "values": {"formation_energy_eV_per_atom": -1.379, "energy_above_hull_meV_per_atom": 42, "cohesive_energy_eV_per_atom": 3.85, "band_gap_eV": 0.0, "states_at_fermi_level_per_eV_per_atom": 0.35, "unenhanced_sommerfeld_coefficient_mJ_per_K2_per_mol_of_atoms": 0.84, "density_g_per_cm3": 6.78, "volume_Å3_per_atom": 10.95, "magnetic_order": "ferromagnetic", "kind_of_order_is_decided_in_this_method": false, "net_moment_μB_per_formula_unit": 1.0, "formation_energy_with_spin_orbit_eV_per_atom": -1.391, "band_gap_with_spin_orbit_eV": 0.0, "states_at_fermi_level_with_spin_orbit_per_eV_per_atom": 0.51, "dimensions_of_bonding": 3, "is_polar": false, "nearest_neighbours_Å": {"Li–O": 2.0, "Pt–O": 2.0, "Cd–O": 2.3}, "neighbours": {"Li1": "6 O (4 at 2.19 and 2 at 2.33 Å) [LiO₆ octahedron, angles 80 to 100°]", "Li2": "6 O (2 at 2.00, 2 at 2.05 and 2 at 2.78 Å) and 1 Li at 2.62 Å [LiO₆ octahedron, uneven bonds, angles 74 to 98°]", "Cd": "6 O (2 at 2.30 and 4 at 2.32 Å) [CdO₆ octahedron, angles 75 to 100°]", "Pt": "6 O at 2.00 Å [PtO₆ octahedron]", "O1": "1 Pt at 2.00 Å, 3 Li (2 at 2.00 and 1 at 2.33 Å) and 2 Cd at 2.32 Å", "O2": "1 Pt at 2.00 Å, 3 Li (1 at 2.05, 1 at 2.19 and 1 at 2.78 Å) and 2 Cd at 2.30 and 2.32 Å"}, "shortest_distances_of_other_pairs_Å": {"Li–Pt": 2.88, "Li–Cd": 3.07, "Cd–Cd": 3.16, "Cd–Pt": 3.22}, "lowest_mixture_of_other_formulas": [{"formula": "Li2PtO3", "space_group": "C2", "share_of_atoms": 0.5, "formation_energy_eV_per_atom": -1.495, "structure_is_from": "the Materials Project"}, {"formula": "CdO", "space_group": "Fm-3m", "share_of_atoms": 0.333, "formation_energy_eV_per_atom": -1.257, "structure_is_from": "the Materials Project"}, {"formula": "Li2O2", "space_group": "P6_3/mmc", "share_of_atoms": 0.167, "formation_energy_eV_per_atom": -1.528, "structure_is_from": "the Materials Project"}], "energy_above_that_mixture_meV_per_atom": 42}, "structure": {"cell": {"a": 5.484, "b": 9.874, "c": 5.135, "beta": 109.12}, "sites": [["Li", "2a", 0, 0, 0], ["Li", "4g", 0, 0.3672, 0], ["Cd", "4h", 0, 0.1709, 0.5], ["Pt", "2d", 0, 0.5, 0.5], ["O", "4i", 0.2729, 0, 0.7354], ["O", "8j", 0.2179, 0.3573, 0.7432]], "relaxed_in": "r²SCAN", "before_relaxation": {"source": "a calculated one from the Alexandria database", "space_group": "C2/m", "cell": {"a": 5.569, "b": 10.062, "c": 5.201, "beta": 108.92}, "sites": [["Li", "2a", 0, 0, 0], ["Li", "4g", 0, 0.3676, 0], ["Cd", "4h", 0, 0.1715, 0.5], ["Pt", "2d", 0, 0.5, 0.5], ["O", "4i", 0.272, 0, 0.7338], ["O", "8j", 0.2171, 0.3579, 0.7432]]}}, "notes_on_the_results": {"notes": ["Through its 6 O, each Li shares edges with 6 Li, 4 Cd and 2 Pt, and corners with 4 Cd and 2 Pt. Through its 6 O, Cd shares edges with 6 Li, 3 Cd and 3 Pt, and corners with 6 Li. Through its 6 O, Pt shares edges with 6 Li and 6 Cd, and corners with 6 Li.", "The magnetic order is undecided, since the lowest states are too close to rank with confidence.", "Its Fermi level lies about 0.4 eV below a gap of about 2.4 eV, with 1 hole between them for every 12 atoms.", "Spin–orbit coupling's change in the states at the Fermi level is so large that it may come from a sharp peak in the density of states, and is then unreliable.", "Spin–orbit coupling takes its largest spin moment from 0.31 to 0.17 μB."]}, "run_times": {"relaxation_and_ground_state": ["The learned potential PET-MAD, first guess at the structure, which DFT may not use (12 atoms): 11 s on 4 vCPUs (AMD EPYC).", "Our DFT code, r²SCAN single point, 5 runs (12 atoms): from 7 s (135 k-points, light settings) to 19 s (160 k-points, spin-polarised, light settings) on 4 vCPUs (Intel Xeon), summing to 69 s.", "Our DFT code, r²SCAN single point, 9 runs (spin-polarised): from 9 s (24 atoms, 80 k-points, light settings) to 31 s (24 atoms, 405 k-points) on 16 vCPUs, summing to 2.7 min.", "Our DFT code, r²SCAN relaxation, 2 runs (spin-polarised, 5 steps): 24 s (12 atoms, 288 k-points) and 34 s (24 atoms, 144 k-points) on 16 vCPUs (Intel Xeon).", "Our DFT code, r²SCAN single point with band energies, 3 runs (12 atoms, 810 k-points, spin-polarised): from 16 s (bands at 30 k-points) to 32 s (bands at 498 k-points) on 16 vCPUs (Intel Xeon), summing to 79 s.", "Our DFT code, r²SCAN single point with density of states (12 atoms, 135 k-points, 1,080-point k-mesh for the density of states, spin-polarised): 13 s on 16 vCPUs (Intel Xeon).", "Our DFT code, r²SCAN+SOC single point with density of states (12 atoms, 135 k-points, 1,080-point k-mesh for the density of states): 37 s on 16 vCPUs (AMD EPYC).", "Together these used 98 vCPU-minutes."]}}